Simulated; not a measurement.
{"formula": "C13H13NO3", "space_group": "P-1", "property": "effective masses", "method": {"name": "r²SCAN+rVV10 without spin–orbit coupling or phonons, as the bare bands' conductivity masses, averaged over each edge's carriers at 300 K", "program": "The DFT code and BoltzTraP2 26.3.1"}, "notes": ["A carrier's mass is the harmonic mean over directions.", "The distance to the next band is the least at one k-point, among the states within 0.1 eV of the edge.", "Values are capped at 50 mₑ. A heavier mass is only rough, and the interpolation's noise can make it far too light.", "Coordinates of k are in the reciprocal axes of the conventional cell.", "The remaining notes are on the crystal's structure and ground state.", "In a crystal of molecules, the gap in r²SCAN+rVV10 was typically 35 to 45% narrower than by G₀W₀ in our tests."], "structure": {"cell": {"a": 7.28, "b": 8.218, "c": 9.97, "alpha": 96.31, "beta": 98.42, "gamma": 114.54}, "sites": [["C", "2i", 0.0225, 0.2546, 0.2641], ["C", "2i", 0.0771, 0.4416, 0.3401], ["C", "2i", 0.1506, 0.875, 0.5501], ["C", "2i", 0.1656, 0.1646, 0.8578], ["C", "2i", 0.1764, 0.0779, 0.7336], ["C", "2i", 0.2653, 0.0436, 0.5245], ["C", "2i", 0.2628, 0.3539, 0.8859], ["C", "2i", 0.2838, 0.1759, 0.6398], ["C", "2i", 0.3033, 0.7887, 0.0879], ["C", "2i", 0.3506, 0.0845, 0.4022], ["C", "2i", 0.3671, 0.4534, 0.7932], ["C", "2i", 0.366, 0.9698, 0.179], ["C", "2i", 0.3791, 0.366, 0.6698], ["H", "2i", 0.0635, 0.5459, 0.6472], ["H", "2i", 0.0844, 0.0899, 0.9297], ["H", "2i", 0.1037, 0.7438, 0.4871], ["H", "2i", 0.1754, 0.4698, 0.4421], ["H", "2i", 0.1602, 0.5403, 0.2805], ["H", "2i", 0.1359, 0.7085, 0.0642], ["H", "2i", 0.2574, 0.4237, 0.9829], ["H", "2i", 0.2954, 0.0503, 0.1326], ["H", "2i", 0.353, 0.8114, -0.0094], ["H", "2i", 0.3769, 0.7121, 0.1364], ["H", "2i", 0.4432, 0.601, 0.8177], ["H", "2i", 0.4616, 0.4435, 0.5993], ["H", "2i", 0.4667, 0.9484, 0.7958], ["O", "2i", 0.0705, 0.2251, 0.1558], ["O", "2i", 0.297, 0.9351, 0.3067], ["O", "2i", 0.4578, 0.2384, 0.3873], ["N", "2i", 0.0944, 0.8911, 0.6759]], "relaxed_in": "r²SCAN+rVV10", "starting_structure": "a measured one from the Crystallography Open Database"}, "values": {"electron_mass_mₑ": 5.7, "electron_masses_by_direction_mₑ": {"at 3° from [110]": 2.0, "at 11° from [1−10]": 30, "at 3° from the normal to the ab plane": "over 50"}, "electron_density_of_states_mass_mₑ": 7.8, "effective_density_of_conduction_states_at_300_K_per_cm3": 5.4e+20, "conduction_bottom_at": "zone-boundary point k = (0, 0.5, −0.5)", "distance_to_the_next_conduction_band_eV": 0.14, "hole_mass_mₑ": 5.0, "hole_masses_by_direction_mₑ": {"at 5° from [111]": 2.0, "at 29° from [10−1]": 16, "at 18° from b": 40}, "hole_density_of_states_mass_mₑ": 7.4, "effective_density_of_valence_states_at_300_K_per_cm3": 5.1e+20, "valence_top_at": "zone-boundary point k = (0, 0.5, 0)", "distance_to_the_next_valence_band_eV": 0.21}, "ground_state": {"method": "r²SCAN+rVV10", "program": "dft", "energy_above_hull_meV_per_atom": 172, "magnetic_order": "none"}, "notes_on_the_results": {"notes": ["The conduction band comes within 0.02 eV of its bottom at the zone-boundary point k = (0, 0.5, 0) too.", "Electrons, whose edge lies at the zone-boundary point k = (0, 0.5, −0.5): 2.05 mₑ at 3° from [110], 30.5 at 11° from [1−10] and 290 at 3° from the normal to the ab plane, with a harmonic mean of 5.72. Their band comes within 0.02 eV of that edge at the zone-boundary point k = (0, 0.5, 0), where the gap counts as direct. Their density-of-states mass, with all bands and valleys, is 7.76 mₑ. At the edge's own wavevector, the next band lies 0.27 eV higher. Among the states within 0.1 eV of the edge, that vertical distance falls to about 0.14 eV.", "The remaining notes are on the crystal's structure and ground state.", "Its volume ends 9% smaller than in the measured structure from which it began. The calculation leaves out thermal and zero-point expansion."], "on_the_method": {"known_error": "We have no test on crystals of molecules or on bands as narrow as its electrons' and holes', whose masses depend strongly on the functional, and whose real carriers often hop as small polarons."}}, "run_times": {"this_property": ["r²SCAN+rVV10 single point with band energies, 5 runs (60 atoms, 18 k-points): from 10 s (bands at 45 k-points) to 69 s (bands at 320 k-points) on 16 vCPUs, summing to 2.6 min.", "BoltzTraP2, band interpolation and Boltzmann transport (60 atoms, 5 bands, 359 irreducible k-points): 5 s on 4 vCPUs (AMD EPYC).", "Together these used 42 vCPU-minutes."]}}